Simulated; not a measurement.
{"formula": "Sn3As4", "space_group": "P-43m", "property": "refractive index and optical absorption", "method": {"name": "r²SCAN+rVV10 by independent particles, moved to HSE06's gap, without excitons, local fields, phonons or spin–orbit coupling", "program": "dft", "known_error": "In our tests on 54 crystals with direct gaps over 1.2 eV, it missed the refractive index measured below the gap by 3% on average, while Abbe numbers were about a quarter too high, and absorption near the edge was often only half the measured."}, "notes": ["The onsets share the error of HSE06's gap. In our tests on 150 semiconductors to which it gave 1 to 4 eV, HSE06 missed the measured gap by 0.3 eV on average, and was up to about 1 eV too narrow in ionic ones."], "caution": "Some of these results are doubtful; see the notes after them.", "values": {"refractive_index_at_long_wavelengths": 3.85, "electronic_permittivity": 14.8, "refractive_index_at_589_nm": 5.08, "abbe_number": null, "onset_of_direct_absorption_at_1_per_μm_eV": 1.2, "onset_above_band_gap_eV": 0.11, "onset_of_direct_absorption_at_10_per_μm_eV": 1.8, "direct_absorption_at_589_nm_per_μm": 27, "efficiency_of_an_ideal_solar_cell_0.5_μm_thick_by_direct_absorption_percent": 28.9}, "structure": {"cell": {"a": 5.777}, "sites": [["Sn", "3c", 0, 0.5, 0.5], ["As", "4e", 0.2141, 0.2141, 0.2141]], "relaxed_in": "r²SCAN+rVV10", "starting_structure": "a calculated one from the Materials Project"}, "ground_state": {"method": "r²SCAN+rVV10", "program": "dft", "energy_above_hull_meV_per_atom": 14, "magnetic_order": "none"}, "notes_on_the_results": {"notes": ["Every transition is moved up by 0.25 eV, which makes the least direct gap 1.20 eV, as in HSE06. The band gap in HSE06 is 1.09 eV, and without phonons nothing is absorbed between the two.", "The transition across r²SCAN+rVV10's least direct gap, at Γ, is allowed: its Kane energy 2|p|²/m is 8.12 eV, as a mean over polarisations. That is summed over the 3 transitions within about 0.03 eV of the lowest.", "Up to 8 eV, the mean ε₂, smoothed, has peaks of 18 at 2.8 eV, 21 at 3.6 eV and 19 at 4.5 eV.", "Light of 589 nm lies above the direct gap, so the index there is the real part of a complex one, which we haven't tested and which can change fast with the wavelength. The index doesn't rise from 656 nm to 486, where it is 4.97 and 4.42, so it has no Abbe number.", "Sunlight (AM1.5G) offers 44.4 mA/cm² above the band gap of 1.09 eV, of which a film 500 nm thick on a mirror, with no reflection at its front, absorbs 39.4 by direct transitions. With only the radiative loss of a perfect absorber with that gap, a film's efficiency would be 28.9%.", "Spin–orbit coupling, which is left out, narrows the least direct gap by 0.09 eV, and may move the onsets by as much.", "The remaining notes are on the crystal's structure and ground state.", "At its size, the gap in r²SCAN+rVV10 is typically 20 to 40% too narrow, by our tests, and can be under half the real one."]}, "run_times": {"this_property": ["HSE06 single point with band energies (7 atoms, 5×5×5 k-mesh, bands at 4 k-points): 52 s on 16 vCPUs (AMD EPYC).", "r²SCAN+rVV10 single point with independent-particle optics, 2 runs (7 atoms, 256 k-points): 14 s (1 k-point for the optics, 12 empty bands) and 1.8 min (35 empty bands) on 4 vCPUs (AMD EPYC).", "Together these used 22 vCPU-minutes."]}}